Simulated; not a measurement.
{"material": "amorphous Si₅₃B₂₃Ge₁₅Zr₉ oxide", "family": "silicate glasses and oxynitrides", "design": {"base": "Si", "second": "Zr", "second_percent": 9, "third": "B", "third_percent": 23, "fourth": "Ge", "fourth_percent": 15, "nitrogen": 0}, "nominal_atomic_percent": {"B": 7.97, "Ge": 5.2, "O": 65.34, "Si": 18.37, "Zr": 3.12}, "method": "One cell of this glass, which learned potentials quenched from the melt and DFT then relaxed. One cell's values scatter about the glass's. Springs kept the hot anions from pairing. So fast a quench leaves more disorder than a real glass has, and the composition may really crystallise or unmix. VASP then calculated the cells in r²SCAN+rVV10 at one k-point, without spin. A cell counts as relaxed if no force is over 0.15 eV/Å. A learned potential proposes how the ions follow a strain or a field, and directions in which it slides are pinned. That can leave one cell's modulus a fifth too high. The moduli are Voigt's averages, an upper bound. Neighbours are counted within 1.32 times the cation's usual distance to its three nearest anions, and their means are over the cations. The mean bond length averages each kind of bond's median. The formation energy is from the elements' crystals and molecules, whose runs had their own cutoff and k-meshes, with no correction. The electrons' responses are plain r²SCAN's. The spectrum is of independent electrons on a finer mesh, with the empty bands raised by HSE06's shift. Tauc's line is fitted where α is 30,000 to 200,000 per cm, and no gap is given where it ends well below the cells' lowest transitions. The index is at 633 nm, from ε∞ in a finite field, with that spectrum's dispersion.", "check_against_measurements": {"summary": "Against measurements on dense films and bulk glasses of oxides and oxynitrides, this method's mean error, and its root-mean-square error in a change, were: density 1% low and 5% (45 cases); Young's modulus 18% low and 21% (29 cases); index 1% high and 3% (34 cases); dielectric constant κ 3% low and 37% (76 cases); Tauc gap 13% low and 23% (31 cases, and 1 with no value). Over amorphous materials of all sorts, they were 1% high and 2% for 50 bond lengths, and 1% high and 13% for 53 coordination numbers. No formation energy or thermal conductivity was compared.", "properties": {"density": {"bar": "met", "least_change_taken_as_resolved": "12%"}, "Young's modulus": {"bar": "missed, with an error in a change of 21% (23% among films), against a bar of 11% and 64% for predicting no change", "least_change_taken_as_resolved": "26%"}, "refractive index": {"bar": "missed, with an error in a change of 4.1% among films, against a bar of 3.5% and 19% for predicting no change", "least_change_taken_as_resolved": "7%"}, "dielectric constant κ": {"bar": "missed, with an error in a change of 37% (45% among films), against a bar of 15% and 90% for predicting no change", "least_change_taken_as_resolved": "57%"}, "Tauc gap": {"bar": "missed, with an error in a change of 23%, against a bar of 9% and 39% for predicting no change", "least_change_taken_as_resolved": "26%"}, "mean bond length": {"bar": "missed, with an error in a change of 2.7% among films, against a bar of 2% and 22% for predicting no change", "least_change_taken_as_resolved": "4%"}, "mean coordination number": {"bar": "missed, with an error in a change of 13% (15% among films), against a bar of 10% and 69% for predicting no change", "least_change_taken_as_resolved": "17%"}}}, "atoms_in_the_cell": {"B": 8, "Ge": 5, "O": 64, "Si": 18, "Zr": 3}, "density_g_per_cm3": 2.529, "youngs_modulus_gpa": 43.688, "mean_coordination": 3.912, "mean_bond_length_angstrom": 1.644, "formation_energy_ev_per_atom": -2.728, "static_dielectric_constant": 4.479, "refractive_index": 1.525, "tauc_gap_ev": 6.261, "bulk_modulus_gpa": 27.313, "shear_modulus_gpa": 17.71, "electronic_dielectric_constant": 2.291, "hse06_gap_between_levels_at_gamma_ev": 5.845, "failures": [], "structure_from_the_learned_potential": {"cubic_cell_side_angstrom": 11.44, "positions_angstrom": {"B": [[5.596, 4.232, 1.145], [4.314, 6.596, 3.983], [10.808, 3.467, 1.924], [11.053, 9.879, 3.202], [3.679, 0.734, 0.383], [5.643, 8.492, 4.65], [6.668, 3.278, 3.127], [7.238, 3.962, 7.986]], "Ge": [[11.264, 6.182, 1.988], [10.936, 9.04, 10.067], [7.342, 2.146, 5.72], [1.712, 9.636, 5.194], [7.48, 3.569, 10.686]], "O": [[5.789, 4.13, 2.501], [0.942, 4.667, 7.584], [5.824, 7.548, 0.27], [2.647, 1.274, 11.099], [4.85, 0.5, 11.146], [1.79, 5.74, 9.737], [10.981, 0.795, 7.26], [6.184, 0.563, 3.187], [6.558, 9.955, 10.84], [3.576, 0.431, 1.7], [7.271, 7.293, 9.012], [5.443, 9.637, 1.785], [5.887, 5.924, 7.208], [11.338, 11.054, 2.522], [2.029, 7.891, 5.361], [7.725, 5.431, 5.397], [6.155, 3.277, 0.314], [0.176, 9.553, 4.378], [7.912, 9.474, 7.677], [7.894, 8.713, 1.324], [8.383, 4.643, 7.791], [5.21, 8.385, 7.778], [0.558, 7.04, 3.302], [1.797, 0.682, 8.631], [10.816, 2.267, 2.544], [6.596, 3.812, 9.188], [6.525, 3.058, 4.472], [1.508, 3.092, 9.649], [1.377, 10.295, 6.783], [4.904, 6.328, 9.599], [4.808, 5.21, 0.633], [6.611, 0.717, 6.379], [9.936, 7.03, 1.25], [10.295, 5.158, 5.985], [10.737, 0.765, 4.688], [2.965, 10.438, 4.31], [8.963, 2.645, 10.332], [4.736, 7.907, 3.812], [7.641, 2.623, 2.427], [0.171, 2.934, 5.811], [3.882, 2.244, 8.879], [4.978, 11.137, 8.008], [6.867, 0.983, 9.698], [3.085, 6.264, 3.549], [10.821, 4.619, 2.662], [8.58, 4.878, 11.206], [6.631, 3.12, 7.067], [7.346, 0.565, 0.788], [5.099, 5.712, 4.677], [0.921, 8.137, 10.489], [3.206, 7.197, 11.391], [10.151, 9.482, 0.119], [6.532, 7.761, 5.396], [11.366, 10.373, 9.063], [10.814, 4.603, 9.657], [8.929, 7.129, 6.988], [9.055, 2.277, 5.97], [1.01, 6.005, 0.738], [8.874, 0.441, 2.915], [9.773, 8.097, 9.204], [10.038, 9.097, 2.754], [5.624, 9.825, 4.881], [10.849, 3.526, 0.568], [1.314, 5.285, 5.129]], "Si": [[4.676, 6.566, 11.187], [8.882, 5.592, 6.547], [10.442, 0.822, 3.107], [9.893, 3.944, 10.791], [7.477, 0.992, 2.328], [10.592, 1.69, 5.976], [6.428, 8.966, 0.699], [6.411, 0.126, 10.988], [5.771, 7.029, 8.434], [6.302, 6.152, 5.656], [0.927, 4.505, 9.173], [1.698, 6.799, 10.952], [1.718, 6.645, 4.359], [2.483, 1.807, 9.563], [8.484, 8.069, 8.245], [0.669, 11.231, 7.906], [9.496, 8.601, 1.323], [0.326, 4.509, 6.119]], "Zr": [[5.595, 1.511, 8.281], [6.121, 9.978, 6.952], [4.55, 10.806, 3.073]]}}, "structure_relaxed_by_dft": {"cubic_cell_side_angstrom": 11.393, "positions_angstrom": {"B": [[5.661, 4.158, 0.992], [4.298, 6.668, 3.912], [10.749, 3.387, 1.909], [10.925, 9.742, 3.259], [3.615, 0.749, 0.42], [5.642, 8.549, 4.64], [6.714, 3.322, 3.019], [7.27, 3.97, 7.906]], "Ge": [[11.161, 6.088, 2.017], [10.883, 8.997, 10.1], [7.303, 2.208, 5.619], [1.643, 9.566, 5.224], [7.473, 3.045, 10.584]], "O": [[5.921, 4.211, 2.349], [0.896, 4.767, 7.554], [5.777, 7.535, 0.22], [2.632, 1.332, 11.051], [4.791, 0.448, 11.17], [1.75, 5.729, 9.74], [10.897, 0.774, 7.277], [6.097, 0.598, 3.216], [6.552, 9.941, 10.765], [3.475, 0.456, 1.74], [7.248, 7.302, 8.924], [5.383, 9.656, 1.741], [5.874, 5.97, 7.102], [11.223, 10.898, 2.544], [2.007, 7.829, 5.359], [7.731, 5.45, 5.312], [6.078, 3.065, 0.263], [0.087, 9.457, 4.454], [7.963, 9.494, 7.64], [7.796, 8.647, 1.357], [8.399, 4.671, 7.717], [5.226, 8.45, 7.669], [0.497, 6.976, 3.322], [1.802, 0.675, 8.593], [10.726, 2.157, 2.47], [6.666, 3.666, 9.099], [6.52, 3.135, 4.368], [1.452, 3.097, 9.548], [1.317, 10.202, 6.825], [4.833, 6.4, 9.46], [4.884, 5.113, 0.42], [6.541, 0.817, 6.353], [9.818, 6.909, 1.261], [10.286, 5.168, 5.86], [10.782, 0.764, 4.694], [2.883, 10.4, 4.344], [9.121, 2.43, 10.165], [4.692, 8.001, 3.808], [7.665, 2.574, 2.383], [0.189, 2.919, 5.871], [3.848, 2.281, 8.802], [5.225, 11.185, 8.243], [6.832, 1.24, 9.88], [3.071, 6.327, 3.465], [10.756, 4.515, 2.695], [8.409, 4.517, 11.167], [6.605, 3.237, 6.924], [7.338, 0.476, 0.862], [5.106, 5.771, 4.562], [0.916, 8.118, 10.56], [3.201, 7.119, 11.392], [10.053, 9.392, 0.187], [6.569, 7.789, 5.298], [11.311, 10.361, 9.135], [10.716, 4.618, 9.635], [8.945, 7.142, 6.925], [9.017, 2.254, 5.923], [0.993, 5.955, 0.802], [8.797, 0.386, 3.064], [9.763, 8.054, 9.179], [9.923, 8.941, 2.815], [5.609, 9.879, 4.904], [10.818, 3.515, 0.56], [1.388, 5.205, 5.072]], "Si": [[4.665, 6.524, 11.069], [8.889, 5.612, 6.458], [10.388, 0.754, 3.134], [9.83, 3.82, 10.722], [7.438, 0.948, 2.394], [10.557, 1.676, 5.982], [6.368, 8.944, 0.673], [6.351, 0.141, 11.017], [5.75, 7.073, 8.324], [6.311, 6.184, 5.554], [0.866, 4.532, 9.135], [1.682, 6.756, 10.977], [1.711, 6.603, 4.326], [2.448, 1.831, 9.511], [8.494, 8.059, 8.193], [0.634, 11.176, 7.932], [9.39, 8.485, 1.366], [0.35, 4.508, 6.077]], "Zr": [[5.607, 1.689, 8.248], [6.185, 10.058, 6.965], [4.47, 10.765, 3.087]]}}, "run_times": ["melt and quench on the learned potential PET-MAD-S 1.6 (with VASP's single points, to correct its pressure), 6 runs (98 to 101 atoms): 6,378 to 16,834 s each on 4 vCPUs (AMD EPYC, Intel Xeon).", "r²SCAN+rVV10 relaxation in VASP, 6 runs (98 to 101 atoms): 401 to 1,385 s each on 16 vCPUs (AMD EPYC, Intel Xeon).", "r²SCAN response to a field in VASP, 4 runs (98 atoms): 1,730 to 3,724 s each on 16 vCPUs (AMD EPYC).", "r²SCAN response to a field in VASP (again, by damped steps, as the Born charges had missed their sum rule) (98 atoms): 2,982 s on 16 vCPUs (AMD EPYC).", "r²SCAN+rVV10 force constants in VASP, 4 runs (98 atoms): 1,242 to 1,732 s each on 16 vCPUs (AMD EPYC).", "r²SCAN+rVV10 elastic constants in VASP, 6 runs (98 to 101 atoms): 1,840 to 3,839 s each on 16 vCPUs (AMD EPYC, Intel Xeon).", "HSE06 levels in VASP, 4 runs (98 atoms): 141 to 267 s each on 16 vCPUs (AMD EPYC, Intel Xeon).", "r²SCAN optical spectrum in VASP, 4 runs (98 atoms): 717 to 821 s each on 16 vCPUs (AMD EPYC)."]}